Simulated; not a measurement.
{"formula": "CuBeGaSe3", "space_group": "Cm", "property": "surface energy and band edges", "of": {"face": "(2 0 -1)", "terminations": ["half a plane of Cu, with Se at 0.29 Å beneath it as cut", "half a plane of Cu, with Se at 1.25 Å beneath it as cut"]}, "method": {"name": "r²SCAN on a slab", "program": "dft"}, "notes": ["The cut leaves half of one plane on each side, and a face that ends in a whole plane can have very different values.", "The cut breaks 8.2 Cu–Se (2.39 to 2.42 Å) and 4.1 Be–Se (2.27 Å) bonds per nm², for the two new faces together.", "The slab's two sides differ, so its energy and stress are their means, and any pair of numbers is in the order of the terminations.", "The slab is bare and stoichiometric. A learned potential (PET-OMat) chose its cut.", "The remaining notes are on the crystal's structure and ground state.", "r²SCAN puts Cu's and Ag's filled d levels too high, so such a compound's gap is typically 0.6 to 1.1 eV too narrow, and can close."], "caution": "Some of these results are doubtful; see the notes after them.", "values": {"mean_surface_energy_J_per_m2": null, "ionisation_energy_eV": null, "electron_affinity_eV": null}, "structure": {"cell": {"a": 12.736, "b": 3.841, "c": 5.482, "beta": 115.42}, "sites": [["Cu", "2a", 0, 0, 0], ["Be", "2a", 0.3395, 0, 0.3417], ["Ga", "2a", 0.6694, 0, 0.6829], ["Se", "2a", 0.1771, 0, 0.4139], ["Se", "2a", 0.4933, 0, 0.7338], ["Se", "2a", 0.8373, 0, 0.1153]], "relaxed_in": "r²SCAN", "starting_structure": "a calculated one, made by putting other elements into a structure from the Materials Project or the Crystallography Open Database and relaxing it with the learned potential PET-OMat", "slab": {"atoms": 60, "thickness_A": 24.7, "surface_cell": {"a": 6.66, "b": 7.68, "gamma": 106.8}}}, "ground_state": {"method": "r²SCAN", "program": "dft", "energy_above_hull_meV_per_atom": 27, "magnetic_order": "none"}, "notes_on_the_results": {"notes": ["As cut, the slab seems to have an electric field inside, from a polar cut or from charge that passes between its sides, and it wasn't relaxed. Another termination of this face needn't have one. Such a field tilts a slab's levels, and makes its energy depend on its thickness. So its figures are unreliable, and none is given as a value."], "on_the_method": {"known_error": "None applies, since it gives no value."}}, "run_times": {"this_property": ["The learned potential PET-OMat, first guess at the structure, which DFT may not use (6 atoms): 12 s on 4 vCPUs (AMD EPYC).", "The learned potential PET-OMat, screening and relaxations of candidate slabs, 5 runs (at most 128 atoms): from 26 s (1 face) to 3.9 min (15 faces) on 16 vCPUs, summing to 6.4 min.", "r²SCAN relaxation in a fixed cell, 4 runs (6 k-points, cell with vacuum): from 27 s (36 atoms, 5 steps) to 69 s (54 atoms, 6 steps) on 16 vCPUs (AMD EPYC), summing to 3.1 min.", "r²SCAN single point, 11 runs: from 11 s (6 atoms, 104 k-points) to 65 s (36 atoms, 8 k-points, cell with vacuum) on 4 vCPUs (AMD EPYC), summing to 5.5 min.", "r²SCAN single point, 18 runs: from 29 s (30 atoms, 36 k-points, cell with vacuum) to 5.1 min (60 atoms, 72 k-points, cell with vacuum) on 16 vCPUs (AMD EPYC), summing to 29 min.", "r²SCAN single point with band energies, 2 runs (54 atoms, cell with vacuum): 97 s (12 k-points, bands at 17 k-points) and 2.8 min (8 k-points, bands at 22 k-points) on 16 vCPUs (AMD EPYC).", "r²SCAN single point with band energies, 2 runs (6 atoms, bands at 1 k-point): 12 s (72 k-points) and 13 s (135 k-points) on 4 vCPUs (AMD EPYC).", "HSE06 single point with band energies (6 atoms, 135 k-points, bands at 4 k-points): 23 s on 16 vCPUs (AMD EPYC).", "HSE06 single point, 2 runs (36 atoms, cell with vacuum): 14 min (6 k-points) and 26 min (4 k-points) on 16 vCPUs (AMD EPYC).", "Together these used 23 vCPU-hours.", "These runs were for 7 cuts of its faces together."]}}